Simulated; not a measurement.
{"step": "HfH(NH2)CpCl* → HfH(NH2)Cl* + (Cp)*", "abbreviations": {"Cp": "cyclopentadienyl, C5H5"}, "face": "HfN(100)", "about": "Part of a network of reactions for the thermal atomic layer deposition of HfN on itself. The slab was cut from the crystal at rev-vdW-DF2's lattice (a = 4.529 Å), and is 6.9 Å thick, with its lowest 50% of atoms held and Hf and N outermost. In rev-vdW-DF2 it had the lowest surface energy of 6 endings with the film's own formula, of 6 low-index faces that aren't polar, each in its smallest cell. In rev-vdW-DF2's tests of this slab with Cl, CO and an adatom, a finer k-mesh than the energies' moved an energy of adsorption by up to 0.02 eV (1.1%), a wider cell (where the site was the same) by 0.01 eV (0.6%), and more held layers by 0.07 eV (3.0%), where the percentages are of those energies' mean size. Its low work function can bring the program's warning of density in the vacuum, but 7.5 Å more vacuum moved the energies of NH₃, NH₂ and Br by at most 0.001 eV (0.1% of their binding). Vibrations are taken on a rigid slab, so by the reduced mass the stretch of a bond to one of its N, other than H's, can be a quarter or more too low.", "method": "Plane-wave PAW DFT in our DFT code. rev-vdW-DF2 made the structures and vibrations, from starts that learned potentials proposed, and r²SCAN+rVV10, optB88-vdW and RPBE are single points on those structures. optB88-vdW is close kin to rev-vdW-DF2, so their agreement shows little, and RPBE has no dispersion, so it binds large fragments too weakly. A star marks what is adsorbed. Each fragment is alone in its cell on a clean face, where a film that grows is crowded and rough. Energies are electronic, with no zero-point energy unless they say so. The slab is Hf40N40, with its lowest 40 atoms held, in a cell of 1.03 nm² by 25 Å, with a dipole correction. Its k-mesh is 2×2 shifted for structures and 3×3 for energies, which are extrapolated from a Gaussian smearing of 0.2 eV. Each energy had a search for lower electronic states. rev-vdW-DF2's also tested for a magnet, and the other methods have spin only where it found one. Wavenumbers are with the slab held still, so by the reduced mass the stretch of a bond to one of its atoms is too low, by up to about half where that atom is much the lighter. Reactants and products are each at their lowest found, and apart, from runs that aren't among those timed here. Atoms count as bonded within 1.22 times the sum of their covalent radii plus 0.1 Å, and hollows of different stacking aren't told apart.", "search": "The learned potential PET-MAD began 32 scans, and refined the lowest, which it also tried at 24 other places. Another learned potential climbed from 32 copies of the lowest tops. DFT tried 3 of the lowest paths, and a lower one may exist. Moves between sites and conformers are taken to be faster than the step. One calculator jumped between all these structures, which is the likely cause of any warning on its trajectory's energy.", "known_errors": ["Against 15 barriers of small molecules on Ru, Rh, Ir and NiAl, derived from measurements (three are those of functionals that match molecular beams, one of them RPBE), the mean absolute error was 0.41 eV (46% of the mean size) in rev-vdW-DF2, 0.50 (55%) in r²SCAN+rVV10, 0.35 (39%) in optB88-vdW and 0.16 (18%) in RPBE. On average rev-vdW-DF2 put the 7 from the gas 0.56 eV (77%) too low, the 5 splittings on the surface 0.29 eV (31%) too low and the 3 recombinations 0.28 eV (22%) too high. In rev-vdW-DF2, 29 differences between them of over 0.2 eV (0.87 on average) were 58% off, and 86% had the right sign. So rev-vdW-DF2 missed our pass mark (0.2 eV and 25%, with differences under 50% off and 85% right in sign). RPBE met it. Trends between faces are barely tested. No measured case had a halogen, a precursor or a large ligand, or was on Mo or a silicide.", "In all 26 whole reactions that were checked against tabulated enthalpies (of metal halides, carbonyls and RuO₄), all four methods put the way from the gaseous precursor to the film too far uphill, by a mean 1.6 to 1.9 eV a molecule (47% to 57% of the mean size). Their spread doesn't show this error, and how it's shared among the steps is unknown.", "A random 162 steps were searched again on PET-MAD alone, about three times as hard and from another seed. In rev-vdW-DF2 its top was over 0.1 eV lower (about 14% of a typical barrier) in 24, and that much higher in 11. Only 10 of the lower ones were converged saddles that lead to the products, and those were at most 0.5 eV lower.", "As a test of the program alone, VASP made r²SCAN+rVV10 single points on the same structures for 1099 steps of smaller fragments without spin. Its barriers differed from our DFT code's by a mean 0.004 eV (0.6% of their mean size), and by at most 0.03."], "outcome": "The top is a saddle that was converged on DFT's forces, with a negative curvature along its mode. DFT relaxations from its two sides gave the structures before and after it. Those could stop at 0.05 eV/Å, so either may be a shelf and no true minimum.", "top_above_the_reactants_eV": {"rev-vdW-DF2": 1.89, "r²SCAN+rVV10": 1.93, "optB88-vdW": 1.8, "RPBE": 1.85, "range": "0.13 eV, 7% of their mean size (0.13 eV without RPBE)"}, "reaction_energy_eV": {"rev-vdW-DF2": 0.81, "r²SCAN+rVV10": 0.77, "optB88-vdW": 0.73, "RPBE": 0.94, "range": "0.21 eV, 26% of their mean size (0.08 eV without RPBE)", "signs": "agree"}, "rates": {"about": "By transition-state theory, at kT/h over the highest in free energy of the top and the two sides, with no tunnelling, diffusion or count of equivalent paths. Where two fragments meet, a constant is per site, and is to be multiplied by both coverages. The adsorbate's atoms vibrate harmonically on a rigid slab, with imaginary modes and those under 50 cm⁻¹ raised to that, which understates the entropy of what is loosely bound.", "°C": [200, 300, 400], "forward": {"rev-vdW-DF2_zero_point_change_to_the_top_eV": -0.06, "rev-vdW-DF2_prefactor_over_the_top_at_300_°C_per_s": "1.1e+13", "log10_rate_constant_per_s": {"rev-vdW-DF2": [-6.5, -3.0, -0.6], "r²SCAN+rVV10": [-6.9, -3.4, -0.9], "optB88-vdW": [-5.6, -2.3, 0.0], "RPBE": [-6.1, -2.7, -0.3], "range": [1.3, 1.1, 0.9], "range_without_RPBE": [1.3, 1.1, 0.9]}}, "backward": {"rev-vdW-DF2_zero_point_change_to_the_top_eV": 0.03, "rev-vdW-DF2_prefactor_over_the_top_at_300_°C_per_s": "1.2e+12", "log10_rate_constant_per_s": {"rev-vdW-DF2": [0.3, 2.4, 3.8], "r²SCAN+rVV10": [-0.5, 1.7, 3.2], "optB88-vdW": [0.4, 2.4, 3.9], "RPBE": [2.1, 3.8, 5.0], "range": [2.6, 2.1, 1.8], "range_without_RPBE": [0.9, 0.7, 0.7]}}}, "in_rev-vdW-DF2": {"apart": {"HfH(NH2)CpCl*": "Hf to 4 Hf and 1 N; Cl to 1 Hf; H to 1 Hf; N to 1 Hf", "HfH(NH2)Cl*": "Hf to 4 Hf and 1 N; Cl to 1 Hf; H to 1 Hf; N to 1 Hf", "(Cp)*": "C to 1 Hf (×2)"}, "along_the_path": {"before": {"eV_against_the_top_on_the_structures_mesh": -0.89, "parting_Hf1–C2_Å": 2.54, "bonded": "Hf to 4 Hf and 1 N; Cl to 1 Hf; H to 1 Hf; N to 1 Hf"}, "top": {"eV_against_the_top_on_the_structures_mesh": 0.0, "parting_Hf1–C2_Å": 2.81, "bonded": "Hf to 4 Hf and 1 N; C to 1 Hf; Cl to 1 Hf; H to 1 Hf; N to 1 Hf"}, "after": {"eV_against_the_top_on_the_structures_mesh": -0.93, "parting_Hf1–C2_Å": 4.49, "bonded": "Hf to 4 Hf and 1 N; C to 1 Hf; Cl to 1 Hf; H to 1 Hf; N to 1 Hf"}}, "at_the_top": {"bonds_to_the_slab_Å": {"Hf1–N(s)": [2.12], "Hf1–Hf(s)": [3.05, 3.07, 3.3, 3.38], "C8–Hf(s)": [2.64], "Cl12–Hf(s)": [2.68], "H13–Hf(s)": [1.93], "N14–Hf(s)": [2.34]}, "own_bonds_Å": {"Hf1–C2": 2.81, "C2–C4": 1.44, "C4–C6": 1.39, "C6–C8": 1.44, "C2–C10": 1.42, "C8–C10": 1.42, "Hf1–Cl12": 2.51, "Hf1–H13": 1.88, "Hf1–N14": 2.15}, "bader_charge_e": -0.83, "bader_charges_e": {"Hf1": 1.75, "C2": -0.2, "C4": -0.05, "C6": -0.06, "C8": -0.26, "C10": -0.06, "Cl12": -0.73, "N14": -1.34}, "work_function_eV": {"clean": 2.87, "with_it": 3.49}, "d_band_centre_of_the_bonded_atoms_when_clean_eV": 1.44, "moment_of_the_cell_μB": 0.33, "largest_move_of_a_slab_atom_Å": 0.14, "wavenumbers_cm-1": "36i 58 62 81 89 110 121 148 154 162 184 209 265 317 484 541 578 593 616 625 640 663 668 699 769 817 838 841 975 987 1031 1046 1103 1225 1237 1327 1340 1395 1438 1468 1650 2993 3024 3062 3080 3118 3339 3426", "structure_Å": "Hf1 0.00 0.00 2.13; C2 -1.95 -1.29 3.69; H3 -1.58 -0.50 4.34; C4 -1.58 -2.68 3.80; H5 -0.69 -3.06 4.29; C6 -2.55 -3.44 3.16; H7 -2.56 -4.53 3.08; C8 -3.55 -2.56 2.61; H9 -4.60 -2.85 2.45; C10 -3.19 -1.24 3.00; H11 -3.81 -0.36 2.86; Cl12 2.30 -0.88 2.65; H13 -0.31 -1.82 1.77; N14 -1.56 1.47 2.28; H15 -1.26 2.45 2.39; H16 -2.38 1.32 2.86; Hf(s) -1.81 1.21 -0.03; Hf(s) -0.76 -1.93 -0.10; Hf(s) 1.32 2.23 -0.04; Hf(s) 2.34 -0.87 -0.03; N(s) 0.26 0.15 0.03; Hf(s) -3.77 -2.86 -0.01"}}, "run_times": ["a search for a fragment's poses with the learned potential PET-MAD (96 atoms): 472 s on 16 vCPUs (Intel Xeon).", "a search for a step's saddles with the learned potential PET-MAD (96 atoms): 2,322 s on 16 vCPUs (Intel Xeon).", "rev-vdW-DF2 search for a saddle and its ends in our DFT code, with the learned potential PET-MAD choosing the steps, 2 runs (96 atoms): 2,667 to 3,030 s each on 16 vCPUs (Intel Xeon).", "rev-vdW-DF2 relaxation of a slab in our DFT code (80 atoms): 41 s on 16 vCPUs (AMD EPYC).", "rev-vdW-DF2 single point on a slab in our DFT code, with a search for lower electronic states, 3 runs (80 to 96 atoms): 50 to 1,507 s each on 16 vCPUs (AMD EPYC, Intel Xeon).", "r²SCAN+rVV10 single point on a slab in our DFT code, with a search for lower electronic states, 2 runs (80 to 96 atoms): 185 to 1,381 s each on 16 vCPUs (AMD EPYC, Intel Xeon).", "optB88-vdW single point on a slab in our DFT code, with a search for lower electronic states, 2 runs (80 to 96 atoms): 68 to 772 s each on 16 vCPUs (AMD EPYC).", "RPBE single point on a slab in our DFT code, with a search for lower electronic states, 2 runs (80 to 96 atoms): 60 to 437 s each on 16 vCPUs (AMD EPYC).", "searches for saddles and their ends with a learned potential, and not DFT (96 atoms): 28 s on one shared H100.", "rev-vdW-DF2 force constants of an adsorbate by finite differences in our DFT code, 3 runs (96 atoms): 427 to 864 s each on 16 vCPUs (AMD EPYC)."]}